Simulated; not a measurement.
{"formula": "Rb2UBr5", "space_group": "Pnma", "property": "orbital make-up of the electronic states", "method": {"name": "r²SCAN+U (U = 1 eV on uranium), with Löwdin's projections of the states", "program": "dft", "known_error": "We haven't tested it with a U on an f shell, and without a U another choice of orbitals often changes a share by 10 to 60% of itself, and typically moves a centre by 0.1 eV, or by 0.3 for an early metal's d and 0.7 for a metal's p."}, "notes": ["The DFT code projects the states on free atoms' orbitals, made orthogonal by Löwdin's method, and our own script averages over energy, so counts and shares are approximate.", "A shell's centre is the mean energy of the middle 80% of its filled states, over all its element's atoms, and its marks are the means around their 10% and 90% points. Its count includes its share of the bonds, so a formally empty shell has one too.", "Energies are from the valence-band top, and states are counted down to −12 eV, or −17 for Rb 4p, U 6d and Br 4p. A shell may have gaps between its marks, so its centre is a mean and needn't be a level. Weight in a distant band can pull a mark far out, and the centre too.", "The U lowers the filled states of the shell that it acts on and raises the empty ones, so these figures depend on its size.", "In reality the 5f states of U are much changed by spin–orbit coupling and by correlation, which are left out, so their figures are only a rough guide.", "The shares of the highest filled and the lowest empty state are means over any states that are degenerate with them. Those within 0.3 eV can differ, since a flatter band nearby can outweigh that state.", "The rest of the states lies in shells that aren't named, such as most elements' outer s, or in no orbital, as between the atoms. Most metals' empty p shells aren't projected on, so their neighbours' counts and shares take in part of that weight.", "The d shell of U is wide enough to take in part of the neighbours' states, so its weight in the filled states can be too high.", "These states are calculated without spin–orbit coupling, which would split Br 4p and Rb 4p.", "The remaining notes are on the crystal's structure and ground state.", "The ground state's moments on uranium are the spins alone, without the orbital moments that spin–orbit coupling brings. The real moments on uranium, and their order, may be quite different, or they may vanish.", "In our tests on UO₂, CeO₂ and CeF₃, the gap in r²SCAN+U was about 1 to 3 eV too narrow (against the measured gaps in Chen and Kaltsoyannis, J. Phys. Chem. C 126, 11426, 2022; Lukens et al., Chemical Science, 2023; and Itoh et al., Journal of Luminescence, 2009).", "With spin–orbit coupling a gap in r²SCAN+U is usually too narrow, so it needn't be nearer the real one than the gap without.", "r²SCAN+U can choose the wrong magnetic order, or give one to a crystal that really has none."], "caution": "The crystal's structure or ground state is in some doubt; see the notes after the results.", "values": {"filled_shells": {"Rb 4p": {"electrons_per_atom": 6.0, "centre_eV": -11.06, "lower_mark_eV": -11.1, "upper_mark_eV": -11.0}, "U 6d": {"electrons_per_atom": 1.7, "centre_eV": null, "lower_mark_eV": null, "upper_mark_eV": -2.9}, "U 5f": {"electrons_per_atom": 3.2, "centre_eV": -0.16, "lower_mark_eV": -1.8, "upper_mark_eV": 0.0}, "Br 4p": {"electrons_per_atom": 5.5, "centre_eV": -3.13, "lower_mark_eV": -4.1, "upper_mark_eV": -2.3}}, "shares_within_0.3_eV_of_the_valence_band_top_percent": {"U 5f": 94, "Br 4p": 5, "U 6d": 1, "the rest": 1}, "shares_within_0.3_eV_of_the_conduction_band_bottom_percent": {"U 5f": 81, "U 6d": 13, "Br 4p": 3, "the rest": 3}, "shares_of_the_highest_filled_state_percent": {"U 5f": 91, "Br 4p": 8, "U 6d": 1, "the rest": 1}, "shares_of_the_lowest_empty_state_percent": {"U 5f": 66, "U 6d": 23, "Br 4p": 4, "the rest": 7}, "other_spins_edge_below_the_valence_band_top_eV": 2.16, "other_spins_edge_above_the_conduction_band_bottom_eV": 0.6, "top_and_bottom_have_opposite_spins": false}, "structure": {"cell": {"a": 13.825, "b": 9.432, "c": 8.673}, "sites": [["Rb", "8d", 0.1711, 0.0069, 0.0607], ["U", "4c", 0.0047, 0.25, 0.5742], ["Br", "4c", 0.0081, 0.25, 0.9196], ["Br", "4c", 0.1818, 0.25, 0.3823], ["Br", "4c", 0.2968, 0.25, 0.8424], ["Br", "8d", 0.0743, 0.5446, 0.6663]], "relaxed_in": "r²SCAN+U (U = 1 eV on uranium)", "starting_structure": "a calculated one from the Materials Project"}, "ground_state": {"method": "r²SCAN+U", "program": "dft", "energy_above_hull_meV_per_atom": 0, "magnetic_order": "ferromagnetic", "kind_of_order_is_decided_in_this_method": false}, "notes_on_the_results": {"notes": ["Part of U 6d lies far down, among the s bands, which pull its lower mark down to −15.3 eV, and can pull its centre too, which comes out at −5.24 eV, so neither is given as a value.", "The highest energy at which Rb 4p holds most of the states is −10.96 eV, and the next band begins 6.10 eV above that.", "The remaining notes are on the crystal's structure and ground state.", "The magnetic order is undecided, since the lowest states are too close to rank with confidence.", "The electrons with a U may settle in several states, and this is the lowest that a search found in this cell.", "The ground state's band edges weren't searched for again with spin–orbit coupling, so its gap with that may be too wide."]}, "run_times": {"this_property": ["r²SCAN+U single point with density of states (32 atoms, 3×3×3 k-mesh, 168-point k-mesh for the density of states, spin-polarised): 5.7 min on 16 vCPUs (Intel Xeon)."]}}